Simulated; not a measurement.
{"what": "the Al 2p, In 3d, Ga 2p and O 1s XPS lines at a defect", "defect": "a vacancy of O", "place": "0.6 Å into the amorphous In₃GaZn₂O₈ from interface 2, amorphous In₃GaZn₂O₈ over amorphous Al₂O₃", "stack": "amorphous Al₂O₃ on amorphous In₃GaZn₂O₈", "series": ["XPS lines: the O vacancy in a stack of amorphous Al₂O₃ on amorphous In₃GaZn₂O₈, by its depth at interface 2, amorphous In₃GaZn₂O₈ over amorphous Al₂O₃"], "model": "The clean cell has 270 atoms and is 11.0 × 11.0 Å in the plane. It repeats 15 Å of amorphous In₃GaZn₂O₈ and 12 Å of amorphous Al₂O₃, with no vacuum. The periodic stack has 15 Å of amorphous In₃GaZn₂O₈ and 12 Å of amorphous Al₂O₃, with two abrupt interfaces and no hydrogen. Both glasses were melted and quenched together, with walls to keep their cations from mixing, on the learned potential NEP89, and then annealed on the learned potential PET-MAD, while a restraint kept the layers from polarising along the normal. This one was chosen from 8 that r²SCAN relaxed, by their energies, gaps, built-in fields and odd coordinations. It was quenched as InGaZnO₄, and In then replaced half of the Ga, evenly in depth and on the sites with more neighbours. r²SCAN aged it by keeping whichever of 882 local disturbances lowered it, and relaxed its atoms and its period at a fixed area. The glass rearranged on that replacement, with atoms moving by up to 2.1 Å, so a site may have other neighbours than in the InGaZnO₄ stack. It is one model of many possible local structures.", "method": "XPS binding energies by ΔSCF in VASP 6.6.1, with plane waves to 420 eV and PAW potentials, in the screened hybrid HSE06, the meta-GGA r²SCAN and the GGA PBEsol, each self-consistent. A binding energy is the total energy with one core electron taken from one atom, less the ground state's, with the atoms held. The valence electrons relax about the hole. The hole is spherical and has no spin, and the other core electrons are frozen, so there are no multiplets, spin–orbit splittings, satellites or widths. The structures were relaxed beforehand in our DFT code's HSE06. The runs have the one k-point (¼, ¼, ¼). The electron leaves the cell, and the hole's periodic images are removed by this study's own solution of Komsa and Pasquarello's model, with the layers' calculated optical permittivities. That leaves a lone hole at its nearest interface, with the thick layer on each side going on for ever, and with any layer of under 8.5 Å between them as it is. No layer has free carriers. The defect has the lowest form that a search found near its site, from starts that were built by rule or proposed by learned potentials. It's named as it was built, and its bonds show what it became. Only a few of the added and near atoms have a hole. Most near ones were picked for a bond to an added atom or for the largest change of their potential in our DFT code, so they aren't typical. Each charge has the spin that a search for lower electronic states found in our DFT code, and keeps it with the hole. Of the charges that stayed at the defect, those given are up to three that HSE06 has lowest as the Fermi level crosses the upper half of the gap of amorphous In₃GaZn₂O₈, with the one at its top, and the neutral one of a bare O vacancy. None under −4 was tried, and those over +4 only for some impurities and added protons. The defect's own images are removed by that model too, with static permittivities, and its cell is lined up with the clean stack at the far atoms. The PAW files are Al_GW, Ga_d, In_d, O and Zn. VASP's warning from BRMIX comes once, as a charged cell's run starts from neutral atoms' densities, and is harmless there. Where mixing didn't settle, a run went on by direct minimisation, and any error from FEXCP is that first try's.", "known_errors": "Against measurements, this study's HSE06 values (r²SCAN's at metals) were off on average by 0.32 eV (28.4%) in 55 shifts of atoms at interfaces or defects (with the right sign in 50 of the 51 of 0.3 eV or more), 0.33 eV (12.1%) in 16 shifts between layers (with the right sign in 16 of the 16 of 0.3 eV or more) and 0.42 eV (42% of a typical shift of 1 eV) in 38 lines counted from another element's or from a metal's Fermi level. Our marks are 25% with nine right signs in ten for each of the first two groups, and 0.5 eV for the third. By those, the first misses. Without GeO₂'s values, whose miss led us to change Ge's PAW file, the first group was 0.29 eV (26.6%) off, and the first misses. 49 more measured values have no calculated one. A measured peak's assignment to a bonding is itself often inferred, and some were measured on another shell, as Ga's and Ge's 3d. Of the shifts in the first two groups, In's 2 were 0.20 eV (41%) off, too small; Ga's 6 were 0.39 eV (55%) off, too small; O's 12 were 0.50 eV (32.1%) off. As a test of the frozen core, HSE06's shifts between gas molecules were set against all-electron ΔSCF in PySCF: Al 2p was, on average over 2 shifts, 0.15 eV (12%) off; In 3d was, in one shift, within 0.01 eV (1%); Ga 2p was, on average over 2 shifts, 0.08 eV (5%) too large; O 1s was, on average over 15 shifts, 0.02 eV (1%) off. In r²SCAN, a cell of twice the area moved six shifts in three clean stacks by up to 0.04 eV (4% of a shift of 1 eV), and a 4 × 4 mesh of k-points by up to 0.01. A shift between two layers includes this model's interface dipole. Its error can only be judged from the band offsets, which have the functional's own error too. Over this study's defects the size checks average 0.02, 0.03 and 0.07 eV at charges 0, ±1 and ±2 (about 9, 3 and 6% of the initial-state changes), though far-reaching forms have none. At ±3 and ±4, where few have one, the correction for the defect's images averages 0.4 eV (25%). No higher charge has one, so those are the least sure. ", "notes": ["With the defect in charge +2, Ga5 lies 1.3 Å from its own site in the clean stack; 12 bonds beyond the defect's own atoms have formed or broken, so the changes include a rearrangement of the stack.", "No value is given where the far atoms' levels don't move as a lone hole would move them, so that its images can't be removed. That is so in PBEsol for In32 in charge +2."], "conventions": "A shift is positive where the binding energy is higher, and counts from a layer's mean line in the clean stack: Al 2p and O 1s from that of the amorphous Al₂O₃ and In 3d, Ga 2p and O 1s from that of the amorphous In₃GaZn₂O₈. A mean line is that of the layer's regular inner atoms, with their mean initial state and the mean screening of up to three of them. A shift's initial-state part is that of the core's Kohn–Sham level in the ground state, and its final-state part is the rest, which comes from how the hole is screened. Where both layers have an element, each atom's shift counts from the layer in which it lies. No shift between the two layers is given, since this model's interface dipole is probably far from a real stack's. Each binding energy is calculated as a difference from the same line in a gas, and put on an absolute scale by the measured Al 2p at 79.33 eV in Al(C₅H₇O₂)₃ (as given in Schaaf, Lawrence Berkeley Laboratory preprint LBL-4176, 1975, on an old scale that is probably about 0.2 eV low) and O 1s at 539.9 eV in H₂O (as given in Huang, J. Chem. Theory Comput., 20, 7990, 2024). A shift uses no measured value. The valence edge of amorphous In₃GaZn₂O₈ is its bulk's, at the layer's middle in the clean stack, in each functional's own bands, and a crystal's includes spin–orbit coupling. Its distance from this cell's last filled level is our DFT code's, with r²SCAN's for PBEsol. A measurement from the Fermi level is higher by that level's height over the edge. An IAO charge is an atom's charge in our DFT code's intrinsic atomic orbitals, in HSE06, without the hole. Atoms keep their numbers in the clean stack. A depth counts from the plane that divides two layers, which an interface's own atoms can lie on either side of. Interface 1 is amorphous In₃GaZn₂O₈ under amorphous Al₂O₃. Interface 2 is amorphous In₃GaZn₂O₈ over amorphous Al₂O₃. Added atoms follow the last. A change is an atom's binding energy with the defect, less its own in the clean stack. Places in Å count from the defect's centre, with z across the layers. In the model of the images the defect is three Gaussian charges of either sign, at that centre and 4 Å above and below it, which add up to its own and are fitted to the far atoms' levels. A size check is what a cell of twice the area, relaxed again, would add to a line's initial-state part, going by the potential at that atom in our DFT code's HSE06. The values don't include it.", "mean_lines_of_the_clean_stack": [{"line": "In 3d", "layer": "amorphous In₃GaZn₂O₈", "inner_atoms": 18, "of_which_a_hole_counts_in_the_mean": 3, "shift_eV": "the zero", "In 3d binding energy from the valence edge of amorphous In₃GaZn₂O₈, less that of gaseous InCl₃ from the vacuum, eV": {"HSE06": -11.09, "r²SCAN": -10.31, "PBEsol": -10.1}, "standard_deviation_of_their_initial_state_shifts_in_PBEsol_eV": 0.25, "slope_of_the_layer's_initial_state_shifts_along_z_in_PBEsol_eV_per_nm": 0.07, "part of the line that is screening by the other layers, in the continuum model, eV": 0.03}, {"line": "Ga 2p", "layer": "amorphous In₃GaZn₂O₈", "inner_atoms": 6, "of_which_a_hole_counts_in_the_mean": 3, "shift_eV": "the zero", "Ga 2p binding energy from the valence edge of amorphous In₃GaZn₂O₈, less that of gaseous GaCl₃ from the vacuum, eV": {"HSE06": -10.93, "r²SCAN": -10.17, "PBEsol": -9.94}, "standard_deviation_of_their_initial_state_shifts_in_PBEsol_eV": 0.24, "slope_of_the_layer's_initial_state_shifts_along_z_in_PBEsol_eV_per_nm": 0.07, "part of the line that is screening by the other layers, in the continuum model, eV": 0.04}, {"line": "O 1s", "layer": "amorphous In₃GaZn₂O₈", "inner_atoms": 47, "of_which_a_hole_counts_in_the_mean": 3, "shift_eV": "the zero", "O 1s binding energy from the valence edge of amorphous In₃GaZn₂O₈, eV": {"HSE06": 527.79, "r²SCAN": 528.61, "PBEsol": 528.94}, "standard_deviation_of_their_initial_state_shifts_in_PBEsol_eV": 0.36, "slope_of_the_layer's_initial_state_shifts_along_z_in_PBEsol_eV_per_nm": 0.07, "part of the line that is screening by the other layers, in the continuum model, eV": 0.03}, {"line": "Al 2p", "layer": "amorphous Al₂O₃", "inner_atoms": 25, "of_which_a_hole_counts_in_the_mean": 3, "shift_eV": "the zero", "Al 2p binding energy on a scale that puts the mean O 1s line of the amorphous Al₂O₃ at 531 eV, eV": {"HSE06": 74.49, "r²SCAN": 74.42, "PBEsol": 74.34}, "standard_deviation_of_their_initial_state_shifts_in_PBEsol_eV": 0.36, "slope_of_the_layer's_initial_state_shifts_along_z_in_PBEsol_eV_per_nm": 0.36, "part of the line that is screening by the other layers, in the continuum model, eV": -0.06}, {"line": "O 1s", "layer": "amorphous Al₂O₃", "inner_atoms": 37, "of_which_a_hole_counts_in_the_mean": 3, "shift_eV": "the zero", "standard_deviation_of_their_initial_state_shifts_in_PBEsol_eV": 0.4, "slope_of_the_layer's_initial_state_shifts_along_z_in_PBEsol_eV_per_nm": 0.36, "part of the line that is screening by the other layers, in the continuum model, eV": -0.06}], "the_same_atoms_in_the_clean_stack": [{"atom": "Al181", "place": "0.4 Å into the amorphous Al₂O₃ from interface 2", "bonds_angstrom": {"O135": 1.736, "O114": 1.737, "O208": 1.774, "O194": 1.779}, "iao_charge": 1.33, "Al 2p shift, eV": {"HSE06": -0.25, "r²SCAN": -0.28, "PBEsol": -0.25}, "parts_of_PBEsol's_shift_eV": {"initial_state": -0.17, "final_state": -0.08}}, {"atom": "In32", "place": "1.1 Å into the amorphous In₃GaZn₂O₈ from interface 2", "bonds_angstrom": {"O256": 2.112, "O135": 2.142, "O209": 2.146, "O80": 2.167, "O257": 2.303, "O109": 2.308}, "iao_charge": 1.23, "In 3d shift, eV": {"HSE06": 0.26, "r²SCAN": 0.27, "PBEsol": 0.26}, "parts_of_PBEsol's_shift_eV": {"initial_state": 0.11, "final_state": 0.15}}, {"atom": "Ga5", "place": "1.0 Å into the amorphous In₃GaZn₂O₈ from interface 2", "bonds_angstrom": {"O257": 1.909, "O121": 1.916, "O135": 1.943, "O89": 1.966, "O96": 2.125}, "iao_charge": 1.07, "Ga 2p shift, eV": {"HSE06": 0.39, "r²SCAN": 0.37, "PBEsol": 0.35}, "parts_of_PBEsol's_shift_eV": {"initial_state": 0.24, "final_state": 0.11}}, {"atom": "O73", "place": "2.1 Å into the amorphous Al₂O₃ from interface 2", "bonds_angstrom": {"Al160": 1.693, "Al166": 1.706}, "bond_angles_degrees": [143], "iao_charge": -0.95, "O 1s shift, eV": {"HSE06": -1.19, "r²SCAN": -1.17, "PBEsol": -1.16}, "parts_of_PBEsol's_shift_eV": {"initial_state": -0.96, "final_state": -0.2}}], "with_the_defect": [{"charge": "+2", "net_spin_moment_mu_B": 0, "Fermi levels at which our DFT code's HSE06 has it lowest of the charges that stayed at the defect, in eV over the valence edge of amorphous In₃GaZn₂O₈ where that layer comes nearest, in a gap of 2.26 eV": [0.0, 2.26], "place": "0.6 Å into the amorphous In₃GaZn₂O₈ from interface 2", "new_bonds_angstrom": {"Ga5–O238": 1.9, "In19–O126": 2.4, "In27–O120": 2.44, "In27–O252": 2.41, "Zn58–O198": 2.04, "O73–Al181": 1.87, "O86–Al185": 2.22, "Al170–O222": 2.0}, "broken_bonds_angstrom": {"Ga5–O89": 3.19, "In17–O238": 2.71, "In27–O198": 2.67, "In28–O94": 3.21, "In32–O109": 2.71, "Zn58–O256": 3.24, "O97–Al187": 2.55, "Al165–O222": 2.92}, "atoms_with_a_hole": [{"atom": "Al181", "which": "2.0 Å from the defect's centre", "place": "0.8 Å into the amorphous Al₂O₃ from interface 2", "bonds_angstrom": {"O114": 1.723, "O208": 1.756, "O194": 1.773, "O73": 1.874}, "iao_charge": 1.36, "Al 2p shift, eV": {"HSE06": 1.26, "r²SCAN": 1.18, "PBEsol": 1.11}, "parts_of_PBEsol's_shift_eV": {"initial_state": 1.16, "final_state": -0.05}, "change_eV": {"HSE06": 1.52, "r²SCAN": 1.46, "PBEsol": 1.36}, "parts_of_PBEsol's_change_eV": {"initial_state": 1.33, "final_state": 0.03}}, {"atom": "In32", "which": "2.3 Å from the defect's centre", "place": "1.1 Å into the amorphous In₃GaZn₂O₈ from interface 2", "bonds_angstrom": {"O256": 2.014, "O209": 2.08, "O80": 2.095, "O257": 2.176}, "iao_charge": 1.24, "In 3d shift, eV": {"HSE06": 1.16, "r²SCAN": 1.08}, "change_eV": {"HSE06": 0.9, "r²SCAN": 0.81}}, {"atom": "Ga5", "which": "3.0 Å from the defect's centre", "place": "2.1 Å into the amorphous In₃GaZn₂O₈ from interface 2", "bonds_angstrom": {"O121": 1.814, "O96": 1.882, "O238": 1.902, "O257": 1.911}, "iao_charge": 1.06, "Ga 2p shift, eV": {"HSE06": 0.56, "r²SCAN": 0.55, "PBEsol": 0.52}, "parts_of_PBEsol's_shift_eV": {"initial_state": 0.51, "final_state": 0.01}, "change_eV": {"HSE06": 0.17, "r²SCAN": 0.18, "PBEsol": 0.17}, "parts_of_PBEsol's_change_eV": {"initial_state": 0.27, "final_state": -0.1}}, {"atom": "O73", "which": "2.0 Å from the defect's centre", "place": "1.3 Å into the amorphous Al₂O₃ from interface 2", "bonds_angstrom": {"Al166": 1.816, "Al160": 1.835, "Al181": 1.874}, "bond_angles_degrees": [91, 94, 145], "iao_charge": -0.9, "O 1s shift, eV": {"HSE06": 1.41, "r²SCAN": 1.33, "PBEsol": 1.22}, "parts_of_PBEsol's_shift_eV": {"initial_state": 1.42, "final_state": -0.2}, "change_eV": {"HSE06": 2.6, "r²SCAN": 2.5, "PBEsol": 2.39}, "parts_of_PBEsol's_change_eV": {"initial_state": 2.38, "final_state": 0.01}}], "near_atoms_angstrom": {"O73": [-0.2, -0.39, -1.91], "Al181": [1.03, 0.94, -1.42], "In32": [-2.3, 0.0, 0.45], "O114": [1.75, 1.98, -0.25], "O121": [1.04, -1.31, 2.09], "O256": [-1.6, 0.19, 2.33], "O257": [-1.83, -2.1, 0.77], "O208": [-0.12, 2.08, -2.11], "Ga5": [-0.12, -2.57, 1.49], "Al166": [-1.37, 0.86, -2.51], "O194": [2.22, -0.24, -1.99], "Al160": [1.1, -1.58, -2.41], "O209": [-2.69, 0.9, -1.38], "O89": [1.17, -2.96, -1.4], "O109": [-2.36, 2.63, 1.11], "In35": [-1.24, 2.26, 2.82], "Zn48": [2.94, -1.57, 2.05]}, "PBEsol's initial-state changes of the near atoms' lines, with no hole, eV": {"O73 1s": 2.38, "Al181 2p": 1.33, "In32 3d": 0.9, "O114 1s": 0.64, "O121 1s": 0.63, "O256 1s": 0.32, "O257 1s": 0.53, "O208 1s": 0.45, "Ga5 2p": 0.27, "Al166 2p": 1.16, "O194 1s": 0.79, "Al160 2p": 1.42, "O209 1s": 0.92, "O89 1s": -0.38, "O109 1s": -0.17, "In35 3d": 0.06, "Zn48 2p": 0.36}}, {"charge": "0", "net_spin_moment_mu_B": 0, "Fermi levels at which our DFT code's HSE06 has it lowest of the charges that stayed at the defect, in eV over the valence edge of amorphous In₃GaZn₂O₈ where that layer comes nearest, in a gap of 2.26 eV": "none", "place": "0.6 Å into the amorphous In₃GaZn₂O₈ from interface 2", "new_bonds_angstrom": {"In32–Al181": 2.89}, "atoms_with_a_hole": [{"atom": "Al181", "which": "1.6 Å from the defect's centre", "place": "0.3 Å into the amorphous Al₂O₃ from interface 2", "bonds_angstrom": {"O114": 1.751, "O208": 1.783, "O194": 1.812, "In32": 2.887}, "iao_charge": 1.0, "Al 2p shift, eV": {"HSE06": -0.55, "r²SCAN": -0.59, "PBEsol": -0.42}, "parts_of_PBEsol's_shift_eV": {"initial_state": 0.51, "final_state": -0.93}, "change_eV": {"HSE06": -0.3, "r²SCAN": -0.32, "PBEsol": -0.17}, "parts_of_PBEsol's_change_eV": {"initial_state": 0.68, "final_state": -0.85}, "size_check_eV": -0.03}, {"atom": "In32", "which": "1.8 Å from the defect's centre", "place": "1.0 Å into the amorphous In₃GaZn₂O₈ from interface 2", "bonds_angstrom": {"O256": 2.196, "O209": 2.274, "O109": 2.344, "O80": 2.417, "O257": 2.458, "Al181": 2.887}, "iao_charge": 0.81, "In 3d shift, eV": {"HSE06": -0.22, "r²SCAN": -0.18, "PBEsol": -0.15}, "parts_of_PBEsol's_shift_eV": {"initial_state": 0.18, "final_state": -0.33}, "change_eV": {"HSE06": -0.48, "r²SCAN": -0.44, "PBEsol": -0.41}, "parts_of_PBEsol's_change_eV": {"initial_state": 0.07, "final_state": -0.48}, "size_check_eV": -0.03}, {"atom": "Ga5", "which": "2.4 Å from the defect's centre", "place": "1.2 Å into the amorphous In₃GaZn₂O₈ from interface 2", "bonds_angstrom": {"O257": 1.847, "O121": 1.856, "O96": 1.901, "O89": 1.932}, "iao_charge": 1.03, "Ga 2p shift, eV": {"HSE06": 0.46, "r²SCAN": 0.43, "PBEsol": 0.41}, "parts_of_PBEsol's_shift_eV": {"initial_state": 0.55, "final_state": -0.14}, "change_eV": {"HSE06": 0.07, "r²SCAN": 0.07, "PBEsol": 0.07}, "parts_of_PBEsol's_change_eV": {"initial_state": 0.31, "final_state": -0.24}, "size_check_eV": -0.04}, {"atom": "O73", "which": "2.6 Å from the defect's centre", "place": "1.8 Å into the amorphous Al₂O₃ from interface 2", "bonds_angstrom": {"Al160": 1.697, "Al166": 1.72}, "bond_angles_degrees": [145], "iao_charge": -0.94, "O 1s shift, eV": {"HSE06": -1.12, "r²SCAN": -1.09, "PBEsol": -1.05}, "parts_of_PBEsol's_shift_eV": {"initial_state": -0.57, "final_state": -0.48}, "change_eV": {"HSE06": 0.07, "r²SCAN": 0.08, "PBEsol": 0.11}, "parts_of_PBEsol's_change_eV": {"initial_state": 0.39, "final_state": -0.28}, "size_check_eV": -0.03}], "near_atoms_angstrom": {"Al181": [0.85, 1.03, -0.9], "In32": [-1.66, 0.43, 0.39], "Ga5": [0.26, -2.29, 0.57], "O73": [-0.56, -0.74, -2.46], "O194": [1.95, -0.12, -1.77], "O257": [-1.55, -1.99, 0.81], "O121": [1.09, -1.44, 2.0], "O208": [-0.1, 1.92, -2.13], "O256": [-1.51, 0.07, 2.55], "O114": [1.97, 2.24, -0.32], "Al160": [0.97, -1.46, -2.45], "Al166": [-1.42, 0.75, -2.61], "O89": [1.08, -2.66, -1.14], "O209": [-2.74, 1.01, -1.53], "O109": [-2.26, 2.55, 1.19], "Zn58": [-1.44, -1.98, 2.83], "Zn48": [3.03, -1.47, 2.04]}, "PBEsol's initial-state changes of the near atoms' lines, with no hole, eV": {"Al181 2p": 0.68, "In32 3d": 0.07, "Ga5 2p": 0.31, "O73 1s": 0.39, "O194 1s": 0.22, "O257 1s": 0.11, "O121 1s": 0.26, "O208 1s": 0.05, "O256 1s": 0.01, "O114 1s": 0.05, "Al160 2p": 0.34, "Al166 2p": -0.01, "O89 1s": 0.4, "O209 1s": -0.41, "O109 1s": -0.09, "Zn58 2p": 0.07, "Zn48 2p": -0.02}}], "agreement_of_the_functionals_on_the_changes": {"margin": 0.1, "all methods": {"on_each_atom's_sign": {"agree": 6, "disagree": 0, "too_close_to_tell": 2}, "on_each_pair's_order": {"agree": 25, "disagree": 0, "too_close_to_tell": 3}}, "r²SCAN against HSE06": {"on_each_atom's_sign": {"agree": 6, "disagree": 0, "too_close_to_tell": 2}, "on_each_pair's_order": {"agree": 25, "disagree": 0, "too_close_to_tell": 3}, "mean_difference": -0.0263, "mean_absolute_difference_as_percent_of_the_mean_size": 5.4, "mean_absolute_difference_in_changes_between_atoms_as_percent_of_their_mean_size": 5.1}, "PBEsol against HSE06": {"on_each_atom's_sign": {"agree": 5, "disagree": 0, "too_close_to_tell": 2}, "on_each_pair's_order": {"agree": 18, "disagree": 0, "too_close_to_tell": 3}, "mean_difference": -0.0186, "mean_absolute_difference_as_percent_of_the_mean_size": 11.7, "mean_absolute_difference_in_changes_between_atoms_as_percent_of_their_mean_size": 11.7}}, "median minutes for one hole on 32 CPUs, with each functional starting from the last one's orbitals": {"PBEsol": 5.6, "r²SCAN": 5.5, "HSE06": 52.1}, "run_times": ["single points of the ground state in VASP, in PBEsol, then r²SCAN, then HSE06, 3 runs (269 to 270 atoms): 5,038 to 6,510 s each on 32 vCPUs (AMD EPYC).", "single points with a core hole in VASP, in PBEsol, then r²SCAN, then HSE06, 27 runs (269 to 270 atoms): 2,311 to 5,361 s each on 32 vCPUs (AMD EPYC, Intel Xeon)."]}